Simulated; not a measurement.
{"formula": "Co3Ru", "space_group": "P-6m2", "property": "surface energy and work function", "of": {"face": "(0 0 0 1)", "terminations": ["Co, with Co at 1.96 Å and Co at 3.92 Å beneath it as cut", "Ru, with Co at 2.07 Å beneath it as cut"]}, "method": {"name": "r²SCAN on a slab", "program": "dft", "known_error": "In our r²SCAN tests on four faces of Fe and Ni, work functions were 0.25 to 1.0 eV too low, and Fe's mean surface energy matched measurement; other magnets' are untested."}, "notes": ["The slab was started in the crystal's magnetic order, and no other was tried at the face.", "The surface stress is rough: in our test on one face of a metal, it went from 0.8 to 1.9 N/m with the mesh and the thickness.", "The moments are sizes, for each element's outermost atoms, however deep those lie. Each is within a sphere whose radius is about 0.4 of its atom's shortest bond, so a change in that bond at the face changes the value by that alone.", "The cut breaks 52.3 Co–Ru (2.55 Å) bonds per nm², for the two new faces together.", "The slab's two sides differ, so its energy and stress are their means, and any pair of numbers is in the order of the terminations.", "The slab is bare and stoichiometric. A learned potential (PET-OMat) chose its cut and starting positions, from which r²SCAN relaxed it, with its middle held. A reconstruction may have been missed, and no other thickness was tried.", "The remaining notes are on the crystal's structure and ground state.", "r²SCAN puts the magnetic metals Cr, Fe and Co too low in energy beside many of their compounds, so one that has been made can seem unstable, most of all where that element is among its competing phases.", "r²SCAN can give a metal moments that are too large, or that the real one lacks, and can choose the wrong order."], "caution": "The crystal's structure or ground state is in some doubt; see the notes after the results.", "values": {"mean_surface_energy_J_per_m2": 2.23, "work_function_eV": [4.7, 5.18], "mean_tensile_surface_stress_averaged_over_directions_N_per_m": 3.7, "outer_atoms_move_out_from_slab_middle_A": [{"Co": -0.03}, {"Ru": -0.02}], "moment_within_spheres_of_topmost_atoms_μB": [{"Co": 2.04}, {"Co": 1.99}], "their_moment_within_spheres_in_the_crystal_μB": [{"Co": 1.87}, {"Co": 1.87}]}, "structure": {"cell": {"a": 2.574, "c": 8.062}, "sites": [["Co", "1a", 0, 0, 0], ["Co", "2h", "1/3", "2/3", 0.2428], ["Ru", "1b", 0, 0, 0.5]], "relaxed_in": "r²SCAN", "starting_structure": "an ordered model of a disordered alloy, made by putting other elements into a structure from the Materials Project or the Crystallography Open Database and relaxing it with the learned potential PET-OMat", "slab": {"atoms": 8, "thickness_A": 16.1, "surface_cell": {"a": 2.57, "b": 2.57, "gamma": 120.0}}}, "ground_state": {"method": "r²SCAN", "program": "dft", "energy_above_hull_meV_per_atom": 150, "magnetic_order": "antiferromagnetic"}, "notes_on_the_results": {"notes": ["The remaining notes are on the crystal's structure and ground state.", "Another structure of this formula, one built by analogy with a form of RuIr₃, in space group I4/mmm, lies 11 meV per atom below the crystal."]}, "run_times": {"this_property": ["The learned potential PET-OMat, first guess at the structure, which DFT may not use (8 atoms): 9 s on 4 vCPUs (AMD EPYC).", "The learned potential PET-OMat, screening and relaxations of candidate slabs, 3 runs (at most 96 atoms): from 50 s (1 face) to 1.7 min (13 faces) on 16 vCPUs, summing to 3.6 min.", "r²SCAN relaxation in a fixed cell, 4 runs (spin-polarised, cell with vacuum): from 18 s (8 atoms, 196 k-points, 6 steps) to 5.2 min (40 atoms, 42 k-points, 5 steps) on 16 vCPUs (AMD EPYC), summing to 11 min.", "r²SCAN single point, 3 runs (8 atoms, spin-polarised): from 55 s (441 k-points, cell with vacuum) to 5.0 min (2,520 k-points) on 4 vCPUs (Intel Xeon), summing to 6.9 min.", "r²SCAN single point, 4 runs (spin-polarised): from 89 s (8 atoms, 2,604 k-points) to 4.2 min (40 atoms, 84 k-points, cell with vacuum) on 16 vCPUs (AMD EPYC), summing to 11 min.", "Together these used 7.2 vCPU-hours.", "These runs were for 4 cuts of its faces together."]}}